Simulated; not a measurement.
{"formula": "CrS6F2", "space_group": "C2/m", "property": "band gap and magnetic moments under pressure", "method": {"name": "r²SCAN+rVV10, from cells of slightly less and more volume with the shape and atoms relaxed, at 0 K", "program": "dft", "known_error": "In our tests of r²SCAN on nine mostly stiff crystals without moments, the gap's dE/d ln V was on average 1.0 eV from the measured one and its dE/dP 7 meV per GPa, though a soft crystal's error per GPa can be many times that, and those tests say nothing of a magnet's slopes."}, "notes": ["Its molecules, chains or layers are only weakly bound to one another, so the modulus, and any slope per GPa, is rough.", "The remaining notes are on the crystal's structure and ground state.", "Without a U, the gap in r²SCAN+rVV10 of a compound with moments on an open d shell can be several times too narrow.", "r²SCAN+rVV10 can choose the wrong magnetic order, or give one to a crystal that really has none."], "caution": "Some of these results are doubtful; see the notes after them.", "values": {"gap_slope_with_pressure_meV_per_GPa": -89.6, "gap_slope_with_log_volume_eV": 2.51, "least_direct_gap_slope_with_log_volume_eV": 2.11, "log_moment_slope_with_log_volume": 0.06, "hydrostatic_bulk_modulus_GPa": 28.0}, "structure": {"cell": {"a": 9.183, "b": 10.55, "c": 3.444, "beta": 87.29}, "sites": [["Cr", "2a", 0, 0, 0], ["S", "4i", 0.2965, 0, 0.8929], ["S", "8j", 0.1022, 0.3439, 0.8658], ["F", "4h", 0, 0.1114, 0.5]], "relaxed_in": "r²SCAN+rVV10", "starting_structure": "a calculated one from the Alexandria database"}, "ground_state": {"method": "r²SCAN+rVV10", "program": "dft", "energy_above_hull_meV_per_atom": 314, "band_gap_eV": 0.87, "magnetic_order": "antiferromagnetic"}, "notes_on_the_results": {"notes": ["With 2% less and more volume (steps of 0.02 in ln V), and the shape and atoms relaxed, in the same magnetic order, the pressure changes by +0.60 and −0.51 GPa, which is a bulk modulus of 28.0 GPa. Each 1% of volume changes a by 0.34%, b by 0.52% and c by 0.12%, and the angles too.", "The r²SCAN+rVV10 gap changes by −52 meV when squeezed and by +48 meV when stretched, so dE/d ln V is 2.51 eV and dE/dP is −89.6 meV per GPa.", "The least direct gap changes by −41 meV when squeezed and by +43 meV when stretched, so its dE/d ln V is 2.11 eV and its dE/dP is −75.6 meV per GPa.", "The integral of the spin density's size, which is 0.45 μB per atom, changes by −0.12% when squeezed and by +0.10% when stretched, so d ln m/d ln V is 0.06.", "Its elastic constants didn't settle whether the structure is mechanically stable, and these results are for it with its symmetry kept."]}, "run_times": {"this_property": ["r²SCAN+rVV10 relaxation in a fixed cell, 7 runs (18 atoms, 120 k-points, spin-polarised): from 11 s (1 step) to 25 s (5 steps) on 16 vCPUs (AMD EPYC), summing to 2.2 min.", "r²SCAN+rVV10 single point with band energies, 3 runs (18 atoms, 120 k-points, spin-polarised): from 15 s (bands at 62 k-points) to 16 s (bands at 52 k-points) on 16 vCPUs (AMD EPYC), summing to 46 s.", "Together these used 47 vCPU-minutes."]}}